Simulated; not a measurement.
{"material": "amorphous SiO₂/largely crystalline HfO₂ with an oxide layer of 75% In and 25% Ho", "family": "dipole layers between amorphous silica and largely crystalline hafnia", "design": {"dopant": "Ho", "codopant": "In", "share": 75}, "added_cations_1e14_per_cm2": {"Ho": 1.81, "In": 5.44}, "method": "Learned potentials made this structure. NEP89 quenched the two films, and PET-MAD relaxed them, and then, with every mass set to 25 u, melted the middle of the stack at 5000 K, held it at 3200 K for 4.5 ps, cooled it to 1400 K in 9 ps and then to 100 K, and relaxed it. r²SCAN in our DFT code at 500 eV (PAW, Γ point, dipole correction) then relaxed it for up to 12 steps, towards 0.12 eV/Å. Atoms tagged 0 stayed where the potentials put them, and those tagged 2 moved as one body. The undoped stacks' and crystalline oxides' values were calculated beforehand in our DFT code, with the same PAW files. A threshold shift is the vacuum step of a blank, which is the same stack with a layer of HfO₂, less this stack's. The learned potential is poor for open 4f shells, so it melted Y in place of Ho, and only the DFT relaxation tells the two apart. There Ho is trivalent, with its 4f electrons held in the core, so their levels are left out of the gap.", "check_against_measurements": "This method missed its check: for six elements, differences between mean shifts were 0.32 V off, where 0.25 was allowed and predicting no change gives 0.44. That supports a large change's direction, and not its size. The other quantities are unchecked. No measured shift was compared for Ho. No measured shift was compared for In.", "limits": "There is no silicon channel, gate metal or fixed charge, and the layer was put at the interface by hand. The potentials have no explicit long-range electrostatics. PET-MAD's energies favour large dipoles more than r²SCAN's do, so it probably exaggerates differences between layers. The slab's free faces can set its gap. The melt's height is fixed by an assumed volume for each oxide, which the added thickness mostly repeats.", "note": "This is one small glass. Its step scatters from glass to glass by 0.6 to 1.2 V, depending on the layer, so only the mean of many is a prediction. A state's shares are as our DFT code divides it among the atoms, and another division would give other shares.", "caution": "Some of these results are doubtful; see the notes after them.", "zero_of_the_shifts": "The blank only adds HfO₂ to HfO₂, which should shift nothing, yet its vacuum step lies 0.26 ± 0.05 V from that of the stack with no layer, for an unknown cause. So the zero of these shifts is unsure by about that much, and those from the blank were mostly more negative than the measured ones. This layer's mean shift is negative from the blank and positive from the stack with no layer, so the calculation doesn't show which way it moves a threshold.", "threshold_shift_of_all_cells_V": {"mean": -0.193, "standard_error": 0.067, "cells": 126, "mean_from_the_stack_with_no_layer": 0.059}, "r2SCAN": {"vacuum_step_hafnia_less_silica_eV": -1.11, "slab_gap_eV": 3.257, "highest_filled_state_shares": {"O": 0.94, "Si": 0.0, "Hf": 0.04, "In": 0.01, "Ho": 0.0}, "lowest_empty_state_shares": {"O": 0.55, "Si": 0.02, "Hf": 0.04, "In": 0.37, "Ho": 0.01}, "threshold_shift_V": -0.534, "largest_force_left_eV_per_angstrom": 0.109, "dopants": {"Ho": {"effective_coordination_number": 5.29, "oxygen_bond_angstrom": 2.25, "share_of_its_oxygens_on_Si": 0.3, "share_of_its_oxygens_on_Hf": 0.5}, "In": {"effective_coordination_number": 4.22, "oxygen_bond_angstrom": 2.095, "share_of_its_oxygens_on_Si": 0.38, "share_of_its_oxygens_on_Hf": 0.62}}, "Si_O_Si_bridges": 43, "oxygens_on_one_Si": 10, "O_O_bonds": 0}, "structure_from_the_learned_potentials": {"cell_angstrom": [10.5, 10.5, 29.0], "elements": "O O O O O O Si Si Si O O O Si O Si Si Si Si O O O O O Si O O O Si O O Si O O O Si O O O Si O O Si O O O O O Si Si O Si O O O O O Si O O Si O Si O Si Si Si O O Si O O O O Hf Hf O Hf Hf O O Hf O O O Hf O O O O O O O Hf O Hf O O O O O Hf Hf O O O Hf Hf Hf O Hf O Hf O O O Hf O Hf O O O O O Hf O O O O O Hf O O Hf O Hf O O O Hf O O Hf Hf O In O O O O O O In In Ho In Ho In O O O O O In O", "tags": "11001100000011010001100001110101101101101100000100001011100001010101011112222112122221212122212121222122211211112112121221211112221211111111221211111111111111111111", "positions_angstrom": [[1.278, 6.4, 11.696], [3.553, 5.592, 10.683], [2.245, 6.961, 5.907], [9.739, 0.756, 5.12], [1.472, 9.325, 12.315], [6.029, 9.67, 10.827], [4.377, 3.445, 6.688], [8.325, 4.834, 6.469], [2.793, 5.748, 6.836], [3.972, 4.904, 6.056], [1.731, 2.239, 8.759], [9.006, 8.667, 5.448], [3.92, 1.114, 11.088], [2.476, 1.811, 11.255], [6.05, 4.673, 8.697], [5.652, 9.74, 12.441], [5.438, 9.182, 6.525], [8.047, 7.608, 6.245], [8.058, 1.578, 6.891], [1.424, 4.09, 10.631], [4.095, 8.042, 10.116], [2.16, 9.079, 7.658], [0.265, 2.458, 6.697], [9.608, 6.411, 8.48], [4.755, 3.789, 8.249], [6.88, 3.62, 9.606], [3.121, 2.684, 15.013], [9.038, 1.477, 11.348], [3.973, 8.956, 5.85], [5.31, 4.572, 15.79], [6.451, 1.424, 6.769], [7.798, 1.327, 10.3], [2.812, 4.534, 12.91], [10.213, 9.863, 7.328], [10.113, 6.442, 11.506], [10.318, 2.128, 10.594], [1.187, 9.284, 5.25], [5.678, 6.088, 9.327], [6.859, 3.95, 15.993], [9.506, 5.06, 7.582], [9.577, 5.991, 10.027], [2.274, 5.111, 11.53], [5.422, 9.258, 8.168], [1.712, 4.614, 7.307], [3.032, 2.526, 6.575], [6.487, 8.022, 6.118], [5.645, 2.652, 6.057], [4.131, 6.548, 9.547], [9.346, 2.083, 6.031], [3.34, 6.514, 8.148], [2.411, 8.58, 6.122], [6.914, 4.845, 7.316], [4.384, 0.359, 12.485], [8.411, 7.38, 7.854], [0.524, 9.486, 9.804], [9.619, 0.033, 11.86], [1.349, 2.517, 10.307], [0.404, 7.352, 8.251], [8.251, 6.157, 5.532], [1.647, 2.975, 7.33], [6.047, 0.08, 5.965], [0.15, 9.341, 11.4], [5.942, 1.275, 8.302], [6.46, 2.037, 9.71], [10.173, 9.781, 5.707], [4.882, 9.391, 9.672], [8.738, 3.546, 5.547], [3.771, 0.047, 9.877], [0.667, 8.96, 8.272], [7.046, 2.442, 15.474], [8.728, 9.185, 15.252], [5.176, 2.066, 10.713], [3.665, 9.198, 18.066], [1.955, 4.434, 22.347], [8.952, 4.427, 22.353], [0.203, 0.292, 22.056], [0.208, 7.017, 23.448], [7.181, 8.001, 19.808], [5.413, 9.348, 20.153], [7.206, 5.543, 22.068], [8.783, 0.307, 18.526], [7.206, 0.294, 22.062], [5.457, 5.873, 23.88], [0.187, 3.014, 21.864], [3.704, 1.764, 23.448], [10.23, 7.053, 17.864], [1.953, 0.624, 23.865], [6.941, 4.102, 17.712], [5.452, 3.062, 23.833], [3.313, 9.45, 14.809], [1.963, 8.317, 23.812], [3.722, 8.266, 21.86], [0.199, 1.765, 23.447], [1.753, 6.93, 19.563], [3.713, 7.019, 23.448], [0.428, 4.206, 17.954], [8.958, 8.314, 23.825], [9.387, 0.856, 16.773], [1.959, 5.877, 23.871], [1.946, 3.064, 23.814], [5.458, 9.679, 22.344], [10.467, 8.014, 19.729], [8.954, 0.619, 23.873], [3.707, 0.294, 22.054], [5.463, 8.315, 23.823], [7.329, 3.186, 19.602], [5.502, 10.433, 18.352], [5.458, 4.428, 22.356], [4.003, 1.155, 18.976], [3.515, 3.014, 19.691], [1.965, 4.23, 20.308], [3.632, 7.975, 16.122], [5.449, 0.619, 23.871], [9.192, 1.978, 19.495], [5.595, 7.555, 16.313], [7.202, 1.765, 23.455], [5.456, 3.874, 20.114], [8.954, 9.678, 22.346], [1.568, 1.909, 19.297], [8.961, 5.872, 23.877], [3.712, 3.015, 21.867], [0.194, 9.655, 18.347], [3.71, 5.541, 22.063], [2.116, 0.155, 18.564], [2.101, 0.762, 16.682], [5.519, 6.836, 19.428], [10.17, 2.63, 14.786], [8.945, 3.062, 23.831], [7.2, 3.012, 21.87], [1.956, 9.683, 22.34], [8.929, 9.524, 20.234], [0.204, 5.54, 22.062], [3.602, 7.884, 19.661], [2.108, 9.397, 20.218], [0.162, 3.379, 19.744], [8.882, 4.318, 20.238], [6.872, 1.338, 18.828], [8.801, 6.974, 19.979], [3.464, 4.673, 14.774], [3.467, 6.645, 17.775], [0.202, 8.264, 21.862], [7.21, 7.019, 23.455], [1.444, 5.996, 17.627], [7.212, 8.263, 21.865], [5.163, 5.352, 17.922], [8.53, 2.264, 12.669], [3.577, 3.992, 18.049], [1.874, 4.897, 15.903], [1.58, 7.71, 16.316], [3.435, 6.737, 14.506], [5.057, 8.318, 12.896], [9.056, 4.027, 13.789], [3.809, 0.845, 15.337], [8.534, 1.048, 14.742], [6.681, 8.873, 15.278], [1.131, 2.763, 16.298], [10.251, 8.622, 16.44], [9.436, 5.553, 12.609], [7.917, 4.907, 15.247], [6.776, 10.151, 13.551], [5.47, 10.499, 16.322], [7.304, 9.276, 18.178], [3.001, 8.259, 13.05], [9.761, 8.008, 11.638]]}, "structure_after_r2SCAN": {"cell_angstrom": [10.5, 10.5, 29.0], "elements": "O O O O O O Si Si Si O O O Si O Si Si Si Si O O O O O Si O O O Si O O Si O O O Si O O O Si O O Si O O O O O Si Si O Si O O O O O Si O O Si O Si O Si Si Si O O Si O O O O Hf Hf O Hf Hf O O Hf O O O Hf O O O O O O O Hf O Hf O O O O O Hf Hf O O O Hf Hf Hf O Hf O Hf O O O Hf O Hf O O O O O Hf O O O O O Hf O O Hf O Hf O O O Hf O O Hf Hf O In O O O O O O In In Ho In Ho In O O O O O In O", "tags": "11001100000011010001100001110101101101101100000100001011100001010101011112222112122221212122212121222122211211112112121221211112221211111111221211111111111111111111", "positions_angstrom": [[1.252, 6.405, 11.662], [3.509, 5.605, 10.683], [2.245, 6.961, 5.907], [9.739, 0.756, 5.12], [1.467, 9.367, 12.147], [5.886, 9.684, 10.811], [4.377, 3.445, 6.688], [8.325, 4.834, 6.469], [2.793, 5.748, 6.836], [3.972, 4.904, 6.056], [1.731, 2.239, 8.759], [9.006, 8.667, 5.448], [3.793, 1.131, 11.024], [2.368, 1.852, 11.212], [6.05, 4.673, 8.697], [5.453, 9.753, 12.398], [5.438, 9.182, 6.525], [8.047, 7.608, 6.245], [8.058, 1.578, 6.891], [1.307, 4.15, 10.436], [4.02, 8.048, 10.094], [2.16, 9.079, 7.658], [0.265, 2.458, 6.697], [9.608, 6.411, 8.48], [4.755, 3.789, 8.249], [6.844, 3.612, 9.628], [2.652, 2.462, 14.831], [8.947, 1.479, 11.288], [3.973, 8.956, 5.85], [4.86, 4.392, 15.61], [6.451, 1.424, 6.769], [7.736, 1.265, 10.222], [2.631, 4.277, 12.702], [10.213, 9.863, 7.328], [10.062, 6.451, 11.524], [10.222, 2.158, 10.538], [1.187, 9.284, 5.25], [5.662, 6.082, 9.343], [6.423, 3.799, 15.784], [9.506, 5.06, 7.582], [9.535, 6.021, 10.035], [2.181, 5.064, 11.414], [5.422, 9.258, 8.168], [1.712, 4.614, 7.307], [3.032, 2.526, 6.575], [6.487, 8.022, 6.118], [5.645, 2.652, 6.057], [4.118, 6.546, 9.547], [9.346, 2.083, 6.031], [3.34, 6.514, 8.148], [2.411, 8.58, 6.122], [6.914, 4.845, 7.316], [4.17, 0.351, 12.432], [8.411, 7.38, 7.854], [0.426, 9.508, 9.763], [9.553, 0.057, 11.828], [1.248, 2.548, 10.262], [0.404, 7.352, 8.251], [8.251, 6.157, 5.532], [1.647, 2.975, 7.33], [6.047, 0.08, 5.965], [0.082, 9.372, 11.358], [5.942, 1.275, 8.302], [6.405, 2.029, 9.712], [10.173, 9.781, 5.707], [4.785, 9.409, 9.63], [8.738, 3.546, 5.547], [3.673, 0.071, 9.798], [0.667, 8.96, 8.272], [6.626, 2.316, 15.225], [8.252, 9.061, 15.052], [5.098, 2.046, 10.692], [3.054, 8.92, 17.772], [1.299, 4.148, 22.028], [8.296, 4.141, 22.034], [-0.452, 0.006, 21.736], [-0.447, 6.731, 23.129], [6.549, 7.742, 19.484], [4.779, 9.083, 19.85], [6.551, 5.256, 21.749], [8.151, 0.058, 18.243], [6.551, 0.007, 21.743], [4.802, 5.587, 23.56], [-0.468, 2.728, 21.545], [3.049, 1.478, 23.129], [9.652, 6.792, 17.546], [1.298, 0.338, 23.546], [6.44, 3.874, 17.499], [4.796, 2.776, 23.513], [2.831, 9.16, 14.586], [1.308, 8.031, 23.492], [3.067, 7.98, 21.54], [-0.456, 1.479, 23.128], [1.143, 6.668, 19.267], [3.058, 6.733, 23.128], [-0.182, 4.005, 17.668], [8.303, 8.028, 23.506], [8.861, 0.754, 16.604], [1.304, 5.591, 23.552], [1.291, 2.778, 23.495], [4.803, 9.393, 22.024], [9.839, 7.745, 19.402], [8.299, 0.333, 23.554], [3.052, 0.007, 21.734], [4.808, 8.029, 23.504], [6.717, 2.892, 19.338], [4.867, 10.191, 18.059], [4.802, 4.142, 22.036], [3.333, 0.846, 18.742], [2.852, 2.707, 19.377], [1.318, 3.924, 19.99], [3.158, 7.707, 15.896], [4.794, 0.333, 23.552], [8.532, 1.697, 19.284], [5.114, 7.406, 16.125], [6.547, 1.479, 23.136], [4.789, 3.622, 19.776], [8.298, 9.392, 22.027], [0.896, 1.689, 18.764], [8.306, 5.586, 23.558], [3.057, 2.728, 21.547], [-0.436, 9.391, 18.035], [3.055, 5.255, 21.744], [1.48, -0.137, 18.205], [1.56, 0.441, 16.33], [4.889, 6.559, 19.217], [9.789, 2.531, 14.712], [8.29, 2.776, 23.512], [6.545, 2.726, 21.551], [1.301, 9.397, 22.02], [8.3, 9.248, 19.922], [-0.451, 5.254, 21.743], [2.986, 7.618, 19.381], [1.458, 9.139, 19.898], [-0.491, 3.116, 19.409], [8.254, 4.059, 19.93], [6.228, 1.081, 18.552], [8.162, 6.713, 19.624], [3.043, 4.425, 14.617], [2.93, 6.33, 17.524], [-0.453, 7.978, 21.543], [6.555, 6.733, 23.135], [0.876, 5.747, 17.335], [6.557, 7.977, 21.546], [4.575, 4.994, 17.78], [8.33, 2.282, 12.536], [2.954, 3.627, 17.698], [1.38, 4.674, 15.636], [1.08, 7.434, 16.04], [3.083, 6.475, 14.255], [4.892, 8.329, 12.91], [8.779, 4.0, 13.735], [3.255, 0.58, 14.958], [8.163, 0.972, 14.575], [6.208, 8.751, 15.111], [0.76, 2.546, 16.195], [9.762, 8.343, 16.123], [9.459, 5.532, 12.647], [7.463, 4.809, 15.074], [6.542, 10.212, 13.478], [4.896, 10.322, 16.052], [6.675, 9.052, 17.871], [2.81, 8.017, 12.808], [9.732, 8.02, 11.666]]}, "notes_on_the_results": {"known_limit": "Where our DFT code holds a lanthanide's 4f shell in the core, it uses pslibrary's PAW files with an added f projector. That projector was set by agreement with VASP, so a repeat in VASP isn't wholly independent. "}, "run_times": ["melt and quench of 2 cells with the learned potential PET-MAD, 64 runs (164 atoms): 1,989 to 6,169 s each on 4 vCPUs (AMD EPYC, Intel Xeon).", "r²SCAN relaxation in our DFT code, 128 runs (164 atoms): 141 to 1,187 s each on 16 vCPUs (AMD EPYC, Intel Xeon).", "HSE06 single point in our DFT code, 4 runs (164 atoms): 423 to 1,317 s each on 16 vCPUs (AMD EPYC, Intel Xeon)."]}